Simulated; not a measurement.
{"formula": "NiPtSi2", "space_group": "P2_1/m", "property": "vacancy", "of": {"defect": "Pt vacancy", "ends_as": "Ni on Pt's site, 4.3 Å from a vacancy of Ni", "charge": 0}, "method": {"name": "r²SCAN supercell, relaxed in a fixed cell", "program": "dft", "known_error": "In 25 pure metals the vacancy's energy was 0.3 eV from the measured one on average and up to 1.1 eV off; no alloy or metallic compound was checked, and of magnetic compounds only two oxides, whose O vacancies were 0.3 and 0.9 eV too high."}, "notes": ["It is in a supercell of 64 atoms that repeats every 10.5 Å.", "In the compound the chemical potential of Pt is at most its element's, and wherever it is lower, the vacancy costs less by as much.", "The values leave out spin–orbit coupling."], "values": {"formation_energy_with_its_atom_put_in_its_element_eV": 2.16, "the_same_with_no_atom_moved_eV": 3.12, "element_as": "fcc Pt (space group Fm-3m)", "change_of_net_moment_muB": 0.0}, "structure": {"cell": {"a": 5.298, "b": 3.489, "c": 5.858, "beta": 90.32}, "sites": [["Ni", "2e", 0.0045, 0.25, 0.3078], ["Pt", "2e", 0.5011, 0.25, 0.1994], ["Si", "2e", 0.1608, 0.25, 0.918], ["Si", "2e", 0.7023, 0.25, 0.5812]], "relaxed_in": "r²SCAN", "starting_structure": "an ordered model of a disordered alloy, made by putting other elements into a structure from the Materials Project or the Crystallography Open Database and relaxing it with the learned potential PET-OMat"}, "ground_state": {"method": "r²SCAN", "program": "dft", "energy_above_hull_meV_per_atom": 0, "magnetic_order": "none"}, "notes_on_the_results": {"notes": ["Relaxing moves the nearest atoms: 6 Si by between 0.11 Å inwards and 0.01 Å outwards; 2 Ni by 0.03 Å inwards on average. One Ni atom moves into the empty site and leaves its own, so the defect is an antisite, 4.3 Å from a vacancy of Ni. The distances that shorten by 0.4 Å or more, to under 3.6 Å, are 1 Ni–Si from 4.02 to 2.34 Å, 1 Ni–Si from 5.32 to 2.34 Å, 1 Ni–Si from 6.55 to 2.35 Å, 1 Ni–Si from 3.66 to 2.53 Å, 1 Ni–Ni from 5.96 to 2.71 Å, 1 Ni–Pt from 5.84 to 2.84 Å and 4 more, which may include new bonds.", "A learned potential (PET-OMat) gave DFT its first guess, and found no other low minimum by pushing the atoms around this vacancy. The potential also relaxed nearby atoms of other elements into the empty site. Only its lowest result was a further starting structure for DFT, with one Ni moved in from 4.3 Å away, though the nearest Ni lies at 2.7 Å. That led to the lowest form. A form with the site still empty could persist behind a barrier, which wasn't calculated. Such a search can miss a still lower form. Also relaxed: the same site from its first guess, 0.51 eV higher (its largest move is Si's 0.25 Å)."]}, "run_times": {"this_property": ["The learned potential PET-OMat, relaxations of a supercell with a vacancy (63 atoms, 1 defect position): 44 s on 16 vCPUs (AMD EPYC).", "r²SCAN relaxation in a fixed cell (63 atoms, 3×3×3 k-mesh, 5 steps): 5 s on one H100 GPU.", "r²SCAN relaxation in a fixed cell, 2 runs (3×3×3 k-mesh): 71 s (63 atoms, 4 steps) and 1.9 min (64 atoms, 5 steps) on 16 vCPUs.", "r²SCAN single point, 5 runs: from 10 s (8 atoms, 216 k-points) to 5.4 min (63 atoms, 3×3×3 k-mesh, spin-polarised) on 4 vCPUs (Intel Xeon 6975P-C), summing to 11 min.", "r²SCAN single point, 3 runs (63 atoms): from 1.8 min (3×3×3 k-mesh, spin-polarised) to 10 min (180 k-points) on 16 vCPUs, summing to 18 min.", "r²SCAN single point (63 atoms, 180 k-points): 8 s on one H100 GPU.", "Together these used 6.5 vCPU-hours and 12 s of an H100.", "Its runs, timed or not, include those on the perfect crystal, but not any shared ones behind its element's energy.", "Besides those, the learned potential PET-OMat, relaxations with an atom of another element moved into the empty site: 6 min on 16 vCPUs (AMD EPYC), for 64 vacancies at once."]}}